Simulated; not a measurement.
{"formula": "Cu2ZnIn2S5", "space_group": "Cm", "property": "self-trapping of a carrier as a small polaron", "of": {"carrier": "hole"}, "method": {"name": "r²SCAN supercell at one k-point, searched from several distortions in PBEsol, with the carrier's self-interaction avoided by taking its energy from an orbital of the distorted, neutral cell and its forces from a run with a twentieth of it", "program": "VASP 6.6.1, with our DFT code for the permittivities", "known_error": "In 34 cases in oxides and halides, of which only three were free holes, it agreed with measurement on whether a carrier traps itself."}, "notes": ["Only a few of the crystal's bonds and sites were distorted, so a trap elsewhere isn't ruled out.", "The remaining notes are on the crystal's structure and ground state.", "r²SCAN puts Cu's and Ag's filled d levels too high, so such a compound's gap is typically 0.6 to 1.1 eV too narrow, and can close."], "values": {"trapping_energy_eV": 0.0}, "structure": {"cell": {"a": 20.263, "b": 3.91, "c": 5.477, "beta": 105.68}, "sites": [["Cu", "2a", 0, 0, 0], ["Cu", "2a", 0.1998, 0, 0.2017], ["Zn", "2a", 0.4062, 0, 0.4154], ["In", "2a", 0.5965, 0, 0.6031], ["In", "2a", 0.8025, 0, 0.8183], ["S", "2a", 0.1005, 0, 0.3269], ["S", "2a", 0.3004, 0, 0.5311], ["S", "2a", 0.4963, 0, 0.7749], ["S", "2a", 0.7001, 0, 0.98], ["S", "2a", 0.9073, 0, 0.1755]], "relaxed_in": "r²SCAN", "starting_structure": "a calculated one from the Materials Project"}, "ground_state": {"method": "r²SCAN", "program": "our DFT code", "energy_above_hull_meV_per_atom": 12, "magnetic_order": "none"}, "notes_on_the_results": {"notes": ["The supercell has 50 atoms, and its images lie 9.5 Å apart. In that cell, at one mean-value k-point, away from Γ, VASP relaxed seven starting distortions with PBEsol, in which none bound the hole, and then the likeliest of them with r²SCAN. In r²SCAN, at that k-point, the undistorted cell's highest filled orbital is 75% on Cu and 22% on S, counting only what lies within spheres about the atoms.", "No self-trapped hole was found. From the likeliest starting structure it spread too far to count as localised in both functionals, even when the forces that it exerts on the atoms were artificially increased. So the trapping energy is given as 0. A large polaron, wider than the cell, isn't ruled out.", "A starting distortion around a single atom was calculated for Cu and S, and for no other element. A lower state may have been missed, since the starting structures covered two of the five sites of S."]}, "run_times": {"this_property": ["Our DFT code, r²SCAN single point (10 atoms, 48 k-points): 11 s on 4 vCPUs (Intel Xeon 6975P-C).", "Our DFT code, r²SCAN DFPT permittivity and Born charges with their ground state (10 atoms, 48 k-points): 2.2 min on 16 vCPUs (AMD EPYC).", "Our DFT code, r²SCAN DFPT Γ-point phonons with their ground state (10 atoms, 48 k-points): 14 min on 16 vCPUs (AMD EPYC).", "pydefect, finite-size charge corrections, 2 runs: 2 to 3 s each on 4 vCPUs (Intel Xeon)."]}}